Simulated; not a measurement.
{"step": "Ru(tmm)(CO)2* → Ru(CO)2* + tmm*", "abbreviations": {"tmm": "trimethylenemethane, C4H6"}, "face": "Ru(10-15)", "about": "Part of a network of reactions for the thermal atomic layer deposition of Ru on itself. The slab was cut from the crystal at rev-vdW-DF2's lattice (a = 2.711, c = 4.276 Å), and is 7.2 Å thick, with its lowest 50% of atoms held. It has narrow (0001) terraces, between steps of both close-packed sorts. In rev-vdW-DF2's tests of this slab with Cl, CO and an adatom, a finer k-mesh than the energies' moved an energy of adsorption by up to 0.01 eV (0.6%), a wider cell (where the site was the same) by 0.01 eV (0.6%), and more held layers by 0.13 eV (7.0%), where the percentages are of those energies' mean size.", "method": "Plane-wave PAW DFT in our DFT code. rev-vdW-DF2 made the structures and vibrations, from starts that learned potentials proposed, and r²SCAN+rVV10, optB88-vdW and RPBE are single points on those structures. optB88-vdW is close kin to rev-vdW-DF2, so their agreement shows little, and RPBE has no dispersion, so it binds large fragments too weakly. A star marks what is adsorbed. Each fragment is alone in its cell on a clean face, where a film that grows is crowded and rough. Energies are electronic, with no zero-point energy unless they say so. The slab is Ru80, with its lowest 40 atoms held, in a cell of 1.35 nm² by 22.5 Å, with a dipole correction. Its k-mesh is 2×2 shifted for structures and 3×3 for energies, which are extrapolated from a Gaussian smearing of 0.2 eV. Each energy had a search for lower electronic states. rev-vdW-DF2's also tested for a magnet, and the other methods have spin only where it found one. Wavenumbers are with the slab held still, so by the reduced mass the stretch of a bond to one of its atoms is too low, by up to about half where that atom is much the lighter. Reactants and products are each at their lowest found, and apart, from runs that aren't among those timed here. Atoms count as bonded within 1.22 times the sum of their covalent radii plus 0.1 Å, and hollows of different stacking aren't told apart.", "search": "The learned potential PET-MAD began 32 scans, and refined the lowest, which it also tried at 24 other places. Another learned potential climbed from 32 copies of the lowest tops. A saddle from a separate search was tried too. DFT tried 4 of the lowest paths, and a lower one may exist. Moves between sites and conformers are taken to be faster than the step. One calculator jumped between all these structures, which is the likely cause of any warning on its trajectory's energy.", "known_errors": ["Against 15 barriers of small molecules on Ru, Rh, Ir and NiAl, derived from measurements (three are those of functionals that match molecular beams, one of them RPBE), the mean absolute error was 0.41 eV (46% of the mean size) in rev-vdW-DF2, 0.50 (55%) in r²SCAN+rVV10, 0.35 (39%) in optB88-vdW and 0.16 (18%) in RPBE. On average rev-vdW-DF2 put the 7 from the gas 0.56 eV (77%) too low, the 5 splittings on the surface 0.29 eV (31%) too low and the 3 recombinations 0.28 eV (22%) too high. In rev-vdW-DF2, 29 differences between them of over 0.2 eV (0.87 on average) were 58% off, and 86% had the right sign. So rev-vdW-DF2 missed our pass mark (0.2 eV and 25%, with differences under 50% off and 85% right in sign). RPBE met it. Trends between faces are barely tested. No measured case had a halogen, a precursor or a large ligand, or was on Mo or a silicide.", "In all 26 whole reactions that were checked against tabulated enthalpies (of metal halides, carbonyls and RuO₄), all four methods put the way from the gaseous precursor to the film too far uphill, by a mean 1.6 to 1.9 eV a molecule (47% to 57% of the mean size). Their spread doesn't show this error, and how it's shared among the steps is unknown.", "A random 162 steps were searched again on PET-MAD alone, about three times as hard and from another seed. In rev-vdW-DF2 its top was over 0.1 eV lower (about 14% of a typical barrier) in 24, and that much higher in 11. Only 10 of the lower ones were converged saddles that lead to the products, and those were at most 0.5 eV lower.", "As a test of the program alone, VASP made r²SCAN+rVV10 single points on the same structures for 1099 steps of smaller fragments without spin. Its barriers differed from our DFT code's by a mean 0.004 eV (0.6% of their mean size), and by at most 0.03."], "outcome": "The top is a saddle that was converged on DFT's forces, with a negative curvature along its mode. DFT relaxations from its two sides gave the structures before and after it. Those could stop at 0.05 eV/Å, so either may be a shelf and no true minimum. The saddle's mode hardly changes the reacting Ru–C distance, so it's mainly another motion, such as a turn, a slide or an approach to the slab.", "top_above_the_reactants_eV": {"rev-vdW-DF2": 0.28, "r²SCAN+rVV10": 0.3, "optB88-vdW": 0.26, "RPBE": 0.27, "range": "0.04 eV, 14% of their mean size (0.04 eV without RPBE)"}, "reaction_energy_eV": {"rev-vdW-DF2": -0.14, "r²SCAN+rVV10": -0.05, "optB88-vdW": -0.16, "RPBE": -0.44, "range": "0.39 eV, 197% of their mean size (0.11 eV without RPBE)", "signs": "agree"}, "rates": {"about": "By transition-state theory, at kT/h over the highest in free energy of the top and the two sides, with no tunnelling, diffusion or count of equivalent paths. Where two fragments meet, a constant is per site, and is to be multiplied by both coverages. The adsorbate's atoms vibrate harmonically on a rigid slab, with imaginary modes and those under 50 cm⁻¹ raised to that, which understates the entropy of what is loosely bound.", "°C": [200, 300, 400], "forward": {"rev-vdW-DF2_zero_point_change_to_the_top_eV": -0.02, "rev-vdW-DF2_prefactor_over_the_top_at_300_°C_per_s": "7.2e+12", "log10_rate_constant_per_s": {"rev-vdW-DF2": [10.1, 10.6, 11.0], "r²SCAN+rVV10": [9.9, 10.4, 10.8], "optB88-vdW": [10.2, 10.7, 11.1], "RPBE": [10.2, 10.7, 11.0], "range": [0.3, 0.3, 0.3], "range_without_RPBE": [0.3, 0.3, 0.3]}}, "backward": {"rev-vdW-DF2_zero_point_change_to_the_top_eV": -0.04, "rev-vdW-DF2_prefactor_over_the_top_at_300_°C_per_s": "1.5e+12", "log10_rate_constant_per_s": {"rev-vdW-DF2": [8.1, 8.8, 9.3], "r²SCAN+rVV10": [8.9, 9.4, 9.9], "optB88-vdW": [8.1, 8.8, 9.3], "RPBE": [5.0, 6.2, 7.1], "range": [3.9, 3.2, 2.8], "range_without_RPBE": [0.8, 0.6, 0.6]}}}, "in_rev-vdW-DF2": {"apart": {"Ru(tmm)(CO)2*": "Ru to 5 Ru; C to 1 Ru (×6); O to 1 Ru (×2)", "Ru(CO)2*": "Ru to 5 Ru; C to 1 Ru; C to 2 Ru", "tmm*": "C to 1 Ru (×3)"}, "along_the_path": {"before": {"eV_against_the_top_on_the_structures_mesh": -0.28, "parting_Ru1–C6_Å": 2.29, "bonded": "Ru to 5 Ru; C to 1 Ru (×6); O to 1 Ru (×2)"}, "top": {"eV_against_the_top_on_the_structures_mesh": 0.0, "parting_Ru1–C6_Å": 2.97, "bonded": "Ru to 5 Ru; C to 1 Ru (×5); C to 2 Ru; O to 1 Ru (×2)"}, "after": {"eV_against_the_top_on_the_structures_mesh": -0.23, "parting_Ru1–C6_Å": 3.52, "bonded": "Ru to 5 Ru; C to 1 Ru (×5); O to 1 Ru (×2)"}}, "at_the_top": {"bonds_to_the_slab_Å": {"Ru1–Ru(s)": [2.53, 2.65, 2.71, 2.81, 2.89], "C2–Ru(s)": [2.11], "C5–Ru(s)": [2.31], "C6–Ru(s)": [2.2], "C9–Ru(s)": [2.31, 2.54], "C12–Ru(s)": [2.13], "O13–Ru(s)": [2.35], "C14–Ru(s)": [2.09], "O15–Ru(s)": [2.37]}, "own_bonds_Å": {"C2–C5": 1.46, "C5–C6": 1.44, "C5–C9": 1.46, "Ru1–C12": 1.92, "C12–O13": 1.22, "Ru1–C14": 1.97, "C14–O15": 1.22}, "bader_charge_e": -1.14, "bader_charges_e": {"Ru1": 0.4, "C2": -0.18, "C5": -0.07, "C6": -0.18, "C9": -0.22, "C12": 0.57, "O13": -1.11, "C14": 0.55, "O15": -1.11}, "work_function_eV": {"clean": 4.87, "with_it": 4.75}, "d_band_centre_of_the_bonded_atoms_when_clean_eV": -1.42, "largest_move_of_a_slab_atom_Å": 0.14, "wavenumbers_cm-1": "116i 76 91 99 107 110 140 165 190 203 266 294 316 349 383 392 417 421 426 445 473 528 592 632 710 819 864 867 939 973 990 1010 1274 1301 1375 1403 1421 1520 1539 2875 2972 3004 3025 3044 3086", "structure_Å": "Ru1 0.00 0.00 0.75; C2 2.09 4.52 1.95; H3 2.87 5.23 2.25; H4 1.15 4.66 2.50; C5 2.55 3.13 1.85; C6 1.71 2.00 2.13; H7 2.20 1.13 2.58; H8 0.71 2.22 2.53; C9 3.91 2.85 1.37; H10 4.62 3.70 1.43; H11 4.36 1.92 1.70; C12 1.06 -1.48 1.35; O13 1.32 -2.63 1.67; C14 -1.82 -0.57 1.22; O15 -2.69 -1.15 1.87; Ru(s) -0.15 1.69 -1.49; Ru(s) 0.14 -1.05 -1.54; Ru(s) -2.21 0.12 -0.71; Ru(s) 2.02 1.90 -0.04; Ru(s) 2.43 -0.78 -0.13; Ru(s) 1.73 4.63 -0.13; Ru(s) 4.08 3.48 -0.85; Ru(s) 2.66 -3.44 -0.09; Ru(s) -4.16 -1.49 0.06"}}, "run_times": ["a search for a fragment's poses with the learned potential PET-MAD (95 atoms): 347 s on 16 vCPUs (AMD EPYC).", "a search for a step's saddles with the learned potential PET-MAD (95 atoms): 1,185 s on 16 vCPUs (AMD EPYC).", "rev-vdW-DF2 search for a saddle and its ends in our DFT code, with the learned potential PET-MAD choosing the steps, 3 runs (95 atoms): 499 to 1,401 s each on 16 vCPUs (AMD EPYC).", "rev-vdW-DF2 relaxation of a slab in our DFT code (80 atoms): 45 s on 16 vCPUs (AMD EPYC).", "rev-vdW-DF2 single point on a slab in our DFT code, with a search for lower electronic states, 3 runs (80 to 95 atoms): 29 to 407 s each on 16 vCPUs (AMD EPYC).", "r²SCAN+rVV10 single point on a slab in our DFT code, with a search for lower electronic states, 2 runs (80 to 95 atoms): 156 to 242 s each on 16 vCPUs (AMD EPYC).", "optB88-vdW single point on a slab in our DFT code, with a search for lower electronic states, 2 runs (80 to 95 atoms): 54 to 67 s each on 16 vCPUs (AMD EPYC).", "RPBE single point on a slab in our DFT code, with a search for lower electronic states, 2 runs (80 to 95 atoms): 37 to 301 s each on 16 vCPUs (AMD EPYC, Intel Xeon).", "searches for saddles and their ends with a learned potential, and not DFT (95 atoms): 43 s on one shared H100.", "rev-vdW-DF2 force constants of an adsorbate by finite differences in our DFT code, 3 runs (95 atoms): 669 to 870 s each on 16 vCPUs (AMD EPYC)."]}